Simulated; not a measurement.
{"formula": "Ba4Sr3Au", "space_group": "P4/mmm", "property": "magnetic moments under pressure", "method": {"name": "r²SCAN, from cells of slightly less and more volume with the shape and atoms relaxed, at 0 K", "program": "dft", "known_error": "In our tests of r²SCAN on three strongly magnetic metals, the net moment's fall with pressure was within 12% of the measured one in two of them, but three times too small in YFe₂, and in 29 crystals whose d ln m/d ln V was 1 or more, another meta-GGA found no magnetic order in half, and typically differed by a factor of two in the rest."}, "notes": ["The values leave out spin–orbit coupling.", "The remaining notes are on the crystal's structure and ground state.", "r²SCAN can give a metal moments that are too large, or that the real one lacks, and can choose the wrong order."], "caution": "Some of these results are doubtful; see the notes after them.", "structure": {"cell": {"a": 4.15, "c": 24.647}, "sites": [["Ba", "2g", 0, 0, 0.1403], ["Ba", "2g", 0, 0, 0.4245], ["Sr", "1c", 0.5, 0.5, 0], ["Sr", "2h", 0.5, 0.5, 0.2795], ["Au", "1d", 0.5, 0.5, 0.5]], "relaxed_in": "r²SCAN", "starting_structure": "a calculated one from the Alexandria database"}, "values": {"log_moment_slope_with_log_volume": -0.35, "hydrostatic_bulk_modulus_GPa": 13.3}, "ground_state": {"method": "r²SCAN", "program": "dft", "energy_above_hull_meV_per_atom": 36, "magnetic_order": "ferromagnetic", "kind_of_order_is_decided_in_this_method": false}, "notes_on_the_results": {"notes": ["With 2% less and more volume (steps of 0.02 in ln V), and the shape and atoms relaxed, in the same magnetic order, the pressure changes by +0.27 and −0.26 GPa, which is a bulk modulus of 13.3 GPa. Each 1% of volume changes a by 0.34% and c by 0.31%.", "The integral of the spin density's size, which is 0.44 μB per atom, changes by +0.78% when squeezed and by −0.61% when stretched, so d ln m/d ln V is −0.35. The net moment changes by +0.060 and −0.051 μB per formula unit.", "Its elastic constants didn't settle whether the structure is mechanically stable, and these results are for it with its symmetry kept.", "The remaining notes are on the crystal's structure and ground state.", "The magnetic order is undecided, since a rougher run with opposed spins, which are slight within the atomic spheres, ended near or below parallel spins and wasn't followed up."]}, "run_times": {"this_property": ["r²SCAN relaxation in a fixed cell, 5 runs (8 atoms, 200 k-points, spin-polarised): from 31 s (1 step) to 88 s (3 steps) on 16 vCPUs (Intel Xeon), summing to 4.5 min."]}}